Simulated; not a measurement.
{"formula": "PbZrO3", "space_group": "P2_1/c", "property": "effective masses", "method": {"name": "r²SCAN without spin–orbit coupling or phonons, as the bare bands' conductivity masses, averaged over each edge's carriers at 300 K", "program": "The DFT code and BoltzTraP2 26.3.1"}, "notes": ["A carrier's mass is the harmonic mean over directions.", "The distance to the next band is the least at one k-point, among the states within 0.1 eV of the edge.", "Spin–orbit coupling on its heavy atoms can change the masses markedly.", "Coordinates of k are in the reciprocal axes of the conventional cell.", "The remaining notes are on the crystal's structure and ground state.", "The gap in r²SCAN is typically 20 to 30% too narrow, by our tests.", "With spin–orbit coupling a gap in r²SCAN is usually too narrow, so it needn't be nearer the real one than the gap without."], "caution": "Some of these results are doubtful; see the notes after them.", "values": {"electron_mass_mₑ": 1.1, "electron_masses_by_direction_mₑ": {"along b": 0.92, "at 8° from [10−1]": 1.1, "at 12° from [101]": 1.4}, "electron_density_of_states_mass_mₑ": 2.3, "effective_density_of_conduction_states_at_300_K_per_cm3": 8.7e+19, "conduction_bottom_at": "near k = (0, 0.32, 0)", "distance_to_the_next_conduction_band_eV": 0.14, "hole_mass_mₑ": 3.1, "hole_masses_by_direction_mₑ": {"at 19° from the normal to the bc plane": 2.1, "at 19° from c": 3.1, "along b": 6.1}, "hole_density_of_states_mass_mₑ": 7.6, "effective_density_of_valence_states_at_300_K_per_cm3": 5.3e+20, "valence_top_at": "near k = (0.36, 0, −0.17)", "distance_to_the_next_valence_band_eV": 0.0}, "structure": {"cell": {"a": 7.13, "b": 5.564, "c": 7.651, "beta": 98.37}, "sites": [["Pb", "4e", 0.1076, 0.2418, 0.1421], ["Zr", "4e", 0.4212, 0.743, 0.0788], ["O", "4e", 0.1504, 0.6442, 0.5758], ["O", "4e", 0.3155, 0.0755, 0.4554], ["O", "4e", 0.4572, 0.5822, 0.3315]], "relaxed_in": "r²SCAN", "starting_structure": "a calculated one from the Alexandria database"}, "ground_state": {"method": "r²SCAN", "program": "dft", "energy_above_hull_meV_per_atom": 60, "magnetic_order": "none"}, "notes_on_the_results": {"notes": ["The remaining notes are on the crystal's structure and ground state.", "Another structure of this formula, a measured one (COD 2003071) in space group Pbam, lies 26 meV per atom below the crystal."], "on_the_method": {"known_error": "We have no test on bands as narrow as its holes', whose masses depend strongly on the functional, and whose real carriers often hop as small polarons."}}, "run_times": {"this_property": ["r²SCAN single point with band energies, 6 runs (20 atoms, 36 k-points): from 14 s (bands at 55 k-points) to 26 s (bands at 320 k-points) on 16 vCPUs (AMD EPYC), summing to 2.0 min.", "r²SCAN single point with band energies (20 atoms, 36 k-points, bands at 2 k-points): 13 s on 4 vCPUs (AMD EPYC).", "BoltzTraP2, band interpolation and Boltzmann transport (20 atoms, 6 bands, 802 irreducible k-points): 23 s on 4 vCPUs (Intel Xeon).", "Together these used 34 vCPU-minutes."]}}